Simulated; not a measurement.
{"material": "amorphous Sn₇₀In₃₀ oxide", "family": "amorphous oxide semiconductors", "design": {"base": "Sn", "second": "In", "second_percent": 30, "third": null, "third_percent": 0, "fourth": null, "fourth_percent": 0}, "nominal_atomic_percent": {"In": 10.53, "O": 64.91, "Sn": 24.56}, "method": "One cell of this glass, which learned potentials quenched from the melt and DFT then relaxed. One cell's values scatter about the glass's. Springs kept the hot anions from pairing. So fast a quench leaves more disorder than a real glass has, and the composition may really crystallise or unmix. VASP then calculated the cells in r²SCAN+rVV10 at one k-point, without spin. A cell counts as relaxed if no force is over 0.15 eV/Å. A learned potential proposes how the ions follow a strain or a field, and directions in which it slides are pinned. That can leave one cell's modulus a fifth too high. The moduli are Voigt's averages, an upper bound. Neighbours are counted within 1.32 times the cation's usual distance to its three nearest anions, and their means are over the cations. The mean bond length averages each kind of bond's median. The formation energy is from the elements' crystals and molecules, whose runs had their own cutoff and k-meshes, with no correction. The electrons' responses are plain r²SCAN's. ε∞ is from our DFT code, by perturbation theory on a 3×3×3 mesh, with the cells as VASP had relaxed them. The ions' part of κ is VASP's, with Born charges from a finite field at one k-point. The spectrum is VASP's, of independent electrons on a 3×3×3 mesh, with the empty bands raised by HSE06's shift. Tauc's line is fitted where α is 30,000 to 200,000 per cm, and no gap is given where it ends well below the cells' lowest transitions. The index is at 633 nm, from our DFT code's ε∞, with that spectrum's dispersion.", "check_against_measurements": {"summary": "Against measurements on dense films and bulk glasses of oxides and oxynitrides, this method's mean error, and its root-mean-square error in a change, were: density 1% low and 5% (45 cases); Young's modulus 18% low and 21% (29 cases); index 1% high and 3% (34 cases); dielectric constant κ 3% low and 37% (76 cases); Tauc gap 13% low and 23% (31 cases, and 1 with no value). Over amorphous materials of all sorts, they were 1% high and 2% for 50 bond lengths, and 1% high and 13% for 53 coordination numbers. No formation energy or thermal conductivity was compared. Those cases had ε∞ from VASP's finite field at one k-point, so the index and κ with our DFT code's ε∞ haven't been compared with measurements.", "properties": {"density": {"bar": "met", "least_change_taken_as_resolved": "12%"}, "Young's modulus": {"bar": "missed, with an error in a change of 21% (23% among films), against a bar of 11% and 64% for predicting no change", "least_change_taken_as_resolved": "26%"}, "refractive index": {"bar": "missed, with an error in a change of 4.1% among films, against a bar of 3.5% and 19% for predicting no change", "least_change_taken_as_resolved": "7%"}, "dielectric constant κ": {"bar": "missed, with an error in a change of 37% (45% among films), against a bar of 15% and 90% for predicting no change", "least_change_taken_as_resolved": "57%"}, "mean bond length": {"bar": "missed, with an error in a change of 2.7% among films, against a bar of 2% and 22% for predicting no change", "least_change_taken_as_resolved": "4%"}, "mean coordination number": {"bar": "missed, with an error in a change of 13% (15% among films), against a bar of 10% and 69% for predicting no change", "least_change_taken_as_resolved": "17%"}}}, "atoms_in_the_cell": {"In": 10, "O": 63, "Sn": 24}, "density_g_per_cm3": 6.528, "youngs_modulus_gpa": 121.099, "mean_coordination": 5.735, "mean_bond_length_angstrom": 2.09, "formation_energy_ev_per_atom": -1.741, "static_dielectric_constant": 15.202, "refractive_index": 2.141, "bulk_modulus_gpa": 109.429, "shear_modulus_gpa": 46.026, "electronic_dielectric_constant": 4.314, "hse06_gap_between_levels_at_gamma_ev": 2.164, "failures": [], "structure_from_the_learned_potential": {"cubic_cell_side_angstrom": 10.862, "positions_angstrom": {"In": [[5.693, 6.12, 10.122], [0.978, 8.883, 7.343], [2.995, 9.811, 3.242], [10.561, 6.327, 10.359], [2.21, 5.849, 8.478], [1.756, 8.966, 10.667], [2.085, 2.745, 3.101], [9.375, 0.284, 7.101], [3.493, 7.452, 5.834], [8.3, 3.057, 10.361]], "O": [[6.077, 7.699, 8.66], [6.702, 9.672, 2.107], [1.717, 7.487, 1.462], [0.996, 7.586, 9.235], [5.931, 1.125, 5.444], [2.179, 4.719, 2.163], [0.95, 9.723, 3.21], [2.602, 9.433, 5.783], [1.507, 3.917, 4.806], [1.415, 0.214, 10.552], [9.487, 4.044, 8.738], [3.74, 8.292, 10.574], [2.33, 6.788, 4.166], [2.614, 9.919, 8.516], [7.48, 9.515, 5.164], [4.753, 10.092, 4.286], [10.637, 9.278, 0.616], [6.553, 1.751, 8.103], [10.694, 10.216, 8.467], [8.515, 7.476, 6.654], [5.596, 7.541, 5.699], [5.484, 10.106, 10.111], [8.819, 6.622, 9.339], [8.888, 1.236, 9.205], [9.584, 6.947, 1.228], [10.5, 7.02, 4.102], [5.014, 3.333, 7.002], [1.315, 4.989, 10.199], [0.616, 2.162, 8.882], [4.867, 3.463, 1.003], [6.781, 3.733, 4.506], [2.411, 0.814, 4.248], [2.621, 2.302, 1.11], [5.123, 9.887, 7.204], [4.168, 5.414, 5.737], [3.983, 3.001, 4.108], [3.881, 1.717, 9.688], [6.722, 4.359, 9.641], [10.16, 4.912, 6.321], [8.343, 10.08, 10.732], [9.717, 1.826, 0.663], [8.38, 0.839, 3.766], [1.831, 4.127, 7.304], [8.824, 2.268, 6.492], [7.792, 10.014, 7.886], [6.536, 7.546, 0.601], [7.137, 4.868, 6.732], [3.54, 7.308, 7.925], [9.154, 8.951, 2.896], [7.67, 6.552, 4.058], [4.058, 5.937, 0.629], [1.303, 6.908, 6.656], [3.811, 10.521, 1.384], [4.176, 8.152, 2.627], [3.941, 4.549, 9.367], [3.062, 1.547, 6.944], [5.725, 1.442, 2.538], [0.311, 1.338, 6.315], [6.388, 1.749, 10.617], [10.319, 9.691, 5.666], [0.048, 1.872, 3.315], [7.794, 3.444, 1.774], [5.161, 5.438, 3.166]], "Sn": [[0.46, 0.3, 4.591], [8.707, 5.644, 7.649], [4.542, 1.431, 0.807], [5.689, 3.471, 2.852], [8.791, 8.037, 4.683], [6.772, 8.611, 6.915], [0.79, 5.747, 5.13], [6.571, 10.846, 3.814], [2.941, 4.223, 0.337], [9.08, 2.125, 2.511], [4.383, 8.898, 8.788], [6.146, 5.711, 5.009], [8.231, 8.525, 1.117], [3.306, 3.604, 5.949], [5.126, 8.97, 1.044], [5.284, 3.046, 8.993], [7.094, 0.233, 9.425], [2.178, 1.01, 8.807], [3.356, 6.343, 2.477], [10.239, 0.152, 10.365], [6.877, 2.718, 6.289], [0.079, 8.098, 2.371], [10.731, 3.139, 7.293], [4.034, 0.17, 5.884]]}}, "structure_relaxed_by_dft": {"cubic_cell_side_angstrom": 10.839, "positions_angstrom": {"In": [[5.678, 6.106, 10.096], [0.984, 8.855, 7.337], [2.986, 9.762, 3.247], [10.531, 6.317, 10.321], [2.216, 5.835, 8.464], [1.77, 8.958, 10.655], [2.083, 2.727, 3.094], [9.348, 0.282, 7.081], [3.492, 7.442, 5.807], [8.282, 3.052, 10.333]], "O": [[6.061, 7.673, 8.633], [6.688, 9.653, 2.101], [1.734, 7.483, 1.471], [1.0, 7.576, 9.223], [5.912, 1.132, 5.427], [2.164, 4.698, 2.159], [0.941, 9.699, 3.203], [2.585, 9.418, 5.774], [1.493, 3.903, 4.788], [1.412, 0.226, 10.536], [9.472, 4.052, 8.734], [3.741, 8.252, 10.548], [2.318, 6.776, 4.152], [2.615, 9.904, 8.501], [7.468, 9.507, 5.158], [4.746, 10.052, 4.283], [10.624, 9.255, 0.616], [6.543, 1.742, 8.083], [10.679, 10.202, 8.448], [8.5, 7.458, 6.639], [5.59, 7.532, 5.68], [5.468, 10.084, 10.096], [8.785, 6.637, 9.319], [8.876, 1.239, 9.187], [9.564, 6.924, 1.226], [10.474, 6.987, 4.079], [5.0, 3.33, 6.987], [1.301, 4.974, 10.183], [0.607, 2.174, 8.871], [4.848, 3.445, 0.99], [6.779, 3.727, 4.488], [2.406, 0.811, 4.247], [2.606, 2.277, 1.1], [5.113, 9.876, 7.187], [4.157, 5.407, 5.709], [3.978, 2.993, 4.087], [3.874, 1.7, 9.658], [6.71, 4.352, 9.605], [10.126, 4.904, 6.303], [8.331, 10.046, 10.709], [9.69, 1.813, 0.68], [8.37, 0.837, 3.763], [1.822, 4.121, 7.286], [8.81, 2.273, 6.48], [7.777, 9.992, 7.875], [6.526, 7.51, 0.607], [7.11, 4.866, 6.719], [3.526, 7.306, 7.896], [9.135, 8.945, 2.887], [7.663, 6.565, 4.032], [4.045, 5.91, 0.619], [1.286, 6.885, 6.649], [3.786, 10.479, 1.382], [4.184, 8.117, 2.636], [3.912, 4.521, 9.336], [3.053, 1.554, 6.933], [5.705, 1.428, 2.531], [0.317, 1.329, 6.303], [6.376, 1.743, 10.602], [10.285, 9.65, 5.648], [0.045, 1.883, 3.323], [7.771, 3.455, 1.78], [5.156, 5.425, 3.144]], "Sn": [[0.453, 0.292, 4.581], [8.676, 5.635, 7.641], [4.529, 1.409, 0.8], [5.685, 3.461, 2.834], [8.794, 8.038, 4.681], [6.763, 8.595, 6.899], [0.787, 5.734, 5.119], [6.557, 10.82, 3.809], [2.922, 4.198, 0.333], [9.059, 2.143, 2.522], [4.376, 8.883, 8.768], [6.145, 5.708, 4.978], [8.207, 8.498, 1.124], [3.298, 3.599, 5.93], [5.114, 8.937, 1.049], [5.27, 3.036, 8.97], [7.083, 0.232, 9.412], [2.162, 1.015, 8.784], [3.349, 6.316, 2.47], [10.218, 0.152, 10.346], [6.862, 2.72, 6.274], [0.08, 8.074, 2.361], [10.704, 3.14, 7.274], [4.023, 0.18, 5.867]]}}, "run_times": ["r²SCAN response to a field in our DFT code, 4 runs (97 atoms): 25 to 35 s each on one H100."]}